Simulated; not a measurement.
{"formula": "Ni3CrSe2S2", "space_group": "Cmm2", "property": "orbital make-up of the electronic states", "method": {"name": "r²SCAN, with Löwdin's projections of the states", "program": "our DFT code", "known_error": "In our tests on 61 crystals, our DFT code and VASP agreed within 0.05 eV on a centre and 1 point on a share nine times in ten, but another choice of orbitals often changes a share by 10 to 60% of itself, and typically moves a centre by 0.1 eV, or by 0.3 for an early metal's d and 0.7 for a metal's p."}, "notes": ["Our DFT code projects the states on free atoms' orbitals, made orthogonal by Löwdin's method, and our own script averages over energy, so counts and shares are approximate.", "A shell's centre is the mean energy of the middle 80% of its filled states, over all its element's atoms, and its marks are the means around their 10% and 90% points. Its count includes its share of the bonds, so a formally empty shell has one too.", "Energies are from the Fermi level, and states are counted down to −12 eV, or −17 for Cr 3d, Se 4p and S 3p. A shell may have gaps between its marks, so its centre is a mean and needn't be a level. Weight in a distant band can pull a mark far out, and the centre too.", "Densities of states are of both spins, and are converged to about 5%, except beside narrow peaks and in dips. Those at the Fermi level are averaged over about 0.1 eV, so beside a steep edge they take in its tail.", "The rest of the states lies in shells that aren't named, such as most elements' outer s, or in no orbital, as between the atoms. Most metals' empty p shells aren't projected on, so their neighbours' counts and shares take in part of that weight.", "These states are calculated without spin–orbit coupling, which would split Se 4p.", "The remaining notes are on the crystal's structure and ground state.", "Without a U, r²SCAN can turn an insulating sulfide or selenide with moments into a metal, as r²SCAN did GaV₄S₈ in our tests, though most such metals had no gap in HSE06 either.", "r²SCAN can give a metal moments that are too large, or that the real one lacks, and can choose the wrong order."], "caution": "The crystal's structure or ground state is in some doubt; see the notes after the results.", "structure": {"cell": {"a": 7.531, "b": 7.418, "c": 5.278}, "sites": [["Ni", "2a", 0, 0, 0], ["Ni", "4c", 0.25, 0.25, 0.475], ["Cr", "2a", 0, 0, 0.4933], ["Se", "4e", 0, 0.2549, 0.7401], ["S", "4d", 0.2321, 0, 0.254]], "relaxed_in": "r²SCAN", "starting_structure": "a calculated one from the Open Quantum Materials Database"}, "values": {"filled_shells": {"Ni 3d": {"electrons_per_atom": 8.8, "centre_eV": -1.99, "lower_mark_eV": -4.4, "upper_mark_eV": -0.6}, "Cr 3d": {"electrons_per_atom": 5.3, "centre_eV": -2.73, "lower_mark_eV": -6.7, "upper_mark_eV": -0.6}, "Se 4p": {"electrons_per_atom": 4.4, "centre_eV": -4.13, "lower_mark_eV": -5.9, "upper_mark_eV": -1.5}, "S 3p": {"electrons_per_atom": 4.5, "centre_eV": -4.81, "lower_mark_eV": -6.2, "upper_mark_eV": -1.9}}, "states_at_the_fermi_level_per_eV_per_atom": 0.72, "mean_states_per_eV_per_atom_in_ranges_from_the_fermi_level": {"−1.5 to 0 eV": 1.05, "−0.3 to 0 eV": 0.6, "0 to 0.3 eV": 0.58, "0 to 1.5 eV": 0.6}, "shares_at_the_fermi_level_percent": {"Ni 3d": 55, "Se 4p": 15, "Cr 3d": 13, "S 3p": 12, "the rest": 5}, "states_at_the_fermi_level_per_eV_per_atom_of_its_element": {"Ni 3d": 1.04, "Cr 3d": 0.77, "Se 4p": 0.43, "S 3p": 0.34}}, "ground_state": {"method": "r²SCAN", "program": "our DFT code", "energy_above_hull_meV_per_atom": 83, "magnetic_order": "ferrimagnetic", "kind_of_order_is_decided_in_this_method": false}, "notes_on_the_results": {"notes": ["Within 1.5 eV of the Fermi level the density of states, per eV and atom and averaged over about 0.1 eV, is highest (1.92) at the lower end of that range. Within 1.5 eV of the Fermi level it is lowest (0.088) at +0.75 eV.", "The remaining notes are on the crystal's structure and ground state.", "The magnetic order is undecided, since the lowest states are too close to rank with confidence."]}, "run_times": {"this_property": ["Our DFT code, r²SCAN single point with density of states (8 atoms, 7×7×7 k-mesh, 13×13×13 k-mesh for the density of states, spin-polarised): 1.7 min on 16 vCPUs (AMD EPYC)."]}}